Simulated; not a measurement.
{"fragment": "Cp", "formula": "C5H5", "abbreviations": {"Cp": "cyclopentadienyl, C5H5"}, "face": "Ti₅Si₃(0001)", "about": "Part of a network of reactions for the thermal atomic layer deposition of Ti5Si3 on itself. The slab was cut from the crystal at rev-vdW-DF2's lattice (a = 7.444, c = 5.105 Å), and is 7.7 Å thick, with its lowest 53% of atoms held and Si and Ti outermost. In rev-vdW-DF2 it had the lowest surface energy of 13 endings of 3 low-index faces that aren't polar, each in its smallest cell, at chemical potentials midway between those of the film's equilibria with its two neighbouring solids. It's a magnet in rev-vdW-DF2, with up to 0.3 μB on an atom, and the learned potentials that proposed its structures take no spin. In rev-vdW-DF2's tests of this slab with Cl, CO and an adatom, a finer k-mesh than the energies' moved an energy of adsorption by up to 0.005 eV (0.2%), and more held layers by 0.08 eV (3.8%), where the percentages are of those energies' mean size. The moments lie in the slab's held underside, and the calculated crystal has none. They vary by a few μB a cell with the method and the k-mesh, at little cost in energy. r²SCAN+rVV10 would make the clean slab a stronger magnet, and 10 meV an atom lower than without spin, but that state isn't used.", "method": "Plane-wave PAW DFT. rev-vdW-DF2 made the structures and vibrations, from starts that learned potentials proposed, and r²SCAN+rVV10, optB88-vdW and RPBE are single points on those structures. optB88-vdW is close kin to rev-vdW-DF2, so their agreement shows little, and RPBE has no dispersion, so it binds large fragments too weakly. A star marks what is adsorbed. Each fragment is alone in its cell on a clean face, where a film that grows is crowded and rough. Energies are electronic, with no zero-point energy unless they say so. The slab is Ti54Si36, with its lowest 48 atoms held, in a cell of 1.44 nm² by 25 Å, with a dipole correction. Its k-mesh is 2×2 shifted for structures and 3×3 shifted for energies, which are extrapolated from a Gaussian smearing of 0.2 eV. Each energy had a search for lower electronic states. rev-vdW-DF2's also tested for a magnet, and the other methods have spin only where it found one. Free molecules and solids were relaxed in rev-vdW-DF2 too, in cells and meshes of their own, and each method has one cutoff for them and the slab. Atoms count as bonded within 1.22 times the sum of their covalent radii plus 0.1 Å, and hollows of different stacking aren't told apart. Wavenumbers are with the slab held still, so by the reduced mass the stretch of a bond to one of its atoms is too low, by up to about half where that atom is much the lighter.", "search": "The learned potential PET-MAD relaxed 112 starts, which were made by docking it at random sites. It then tried 96 changes to the lowest. Another learned potential relaxed 144 more starts. DFT relaxed 5 of the proposed structures.", "known_errors": ["Against 9 binding energies of H, O and small molecules on Ru, Rh and Ir, derived from measurements, the mean absolute error was 0.33 eV (29% of the mean size) in rev-vdW-DF2, 0.49 (43%) in r²SCAN+rVV10, 0.33 (29%) in optB88-vdW and 0.29 (25%) in RPBE. In rev-vdW-DF2, all of them were too strong. RPBE's error is mostly that of NH₃ and two alkanes, which it binds too weakly or not at all. In rev-vdW-DF2, 7 differences between them of over 0.2 eV (0.61 on average) were 25% off, and 100% had the right sign. So rev-vdW-DF2 missed our pass mark (0.2 eV and 25%, with differences under 50% off and 85% right in sign). Trends between faces are barely tested. No measured case had a halogen, a precursor or a large ligand, or was on Mo or a compound.", "A random 75 early fragments were searched again, about three times as hard and from another seed. In rev-vdW-DF2 that found a state over 0.1 eV lower (3% of a mean formation energy) in 6 of them, by at most 0.8 eV. The larger ones among them had had about 50 to 65 starts on PET-MAD, where later ones have 112."], "first_starts_that_became_something_else_on_PET-MAD": {"cyclo[CCHCHCHCH]* + H*": 4}, "formation_energy_eV": {"reaction": "5 CH4(g) → (Cp)* + 7.5 H2(g)", "rev-vdW-DF2": 3.7, "r²SCAN+rVV10": 4.42, "optB88-vdW": 3.77, "RPBE": 5.51, "range": "1.81 eV, 42% of their mean size (0.72 eV without RPBE)", "signs": "agree"}, "in_rev-vdW-DF2": {"bonded": "C to 2 Ti (×2); C to 1 Ti (×3)", "bonds_to_the_slab_Å": {"C1–Ti(s)": [2.33, 2.56], "C3–Ti(s)": [2.33, 2.57], "C5–Ti(s)": [2.4], "C7–Ti(s)": [2.42], "C9–Ti(s)": [2.4]}, "own_bonds_Å": {"C1–C3": 1.44, "C3–C5": 1.44, "C5–C7": 1.41, "C1–C9": 1.44, "C7–C9": 1.41}, "bader_charge_e": -0.69, "bader_charges_e": {"C1": -0.26, "C3": -0.26, "C5": -0.13, "C7": -0.11, "C9": -0.13}, "work_function_eV": {"clean": 4.54, "with_it": 4.17}, "d_band_centre_of_the_bonded_atoms_when_clean_eV": 0.95, "moment_of_the_cell_μB": {"clean": 2.07, "with_it": 1.76}, "largest_move_of_a_slab_atom_Å": 0.41, "wavenumbers_cm-1": "83 124 128 233 282 285 576 577 772 775 797 805 862 896 903 921 976 1019 1049 1087 1185 1313 1331 1389 1390 2870 2879 3135 3147 3153", "poses_and_their_eV_above_it_on_the_structures_mesh": [["C to 2 Ti (×2); C to 1 Ti (×3)", 0.0], ["C to 1 Ti (×3); C to 2 Ti (×2)", 0.0], ["C to 2 Ti (×2); C to 1 Ti (×2)", 0.24], ["C to 1 Ti (×2); C to 3 Ti", 0.28]], "structure_Å": "C1 0.00 0.00 1.87; H2 0.60 0.93 1.94; C3 -1.44 0.00 1.87; H4 -2.05 0.92 1.94; C5 -1.87 -1.31 2.29; H6 -2.89 -1.62 2.45; C7 -0.71 -2.09 2.53; H8 -0.71 -3.13 2.85; C9 0.43 -1.30 2.29; H10 1.46 -1.61 2.45; Ti(s) -0.72 -1.45 0.19; Ti(s) 0.88 1.19 -0.23; Ti(s) -2.31 1.18 -0.23"}, "doubts": ["Some of these results are doubtful; see the notes after them."], "notes_on_the_results": {"doubts": ["It has no spin in r²SCAN+rVV10, which would make the slab a stronger magnet. Its energy includes rev-vdW-DF2's change with spin less the clean slab's, of -0.02 eV.", "It had the program's warning on its electronic state: unconfirmed state."]}, "run_times": ["a search for a fragment's poses with the learned potential PET-MAD (100 atoms): 1,083 s on 16 vCPUs (Intel Xeon).", "relaxations with a learned potential, and not DFT (100 atoms): 24 s on one shared H100.", "rev-vdW-DF2 relaxation of a slab, 6 runs (90 to 100 atoms): 360 to 913 s each on 16 vCPUs (AMD EPYC, Intel Xeon).", "rev-vdW-DF2 single point on a slab, with a search for lower electronic states, 5 runs (90 to 100 atoms): 38 to 9,352 s each on 16 vCPUs (AMD EPYC, Intel Xeon).", "r²SCAN+rVV10 single point on a slab, with a search for lower electronic states, 2 runs (90 to 100 atoms): 314 to 334 s each on 16 vCPUs (Intel Xeon).", "optB88-vdW single point on a slab, with a search for lower electronic states, 2 runs (90 to 100 atoms): 889 to 2,546 s each on 16 vCPUs (AMD EPYC).", "RPBE single point on a slab, with a search for lower electronic states, 2 runs (90 to 100 atoms): 1,148 to 1,175 s each on 16 vCPUs (AMD EPYC).", "rev-vdW-DF2 force constants of an adsorbate by finite differences in the DFT code, 2 runs (100 atoms): 1,002 to 1,583 s each on 16 vCPUs (AMD EPYC)."]}